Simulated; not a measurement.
{"formula": "IrH2F6", "space_group": "P2_1/c", "property": "band gap", "method": {"name": "HSE06, without phonons or spin–orbit coupling", "program": "The DFT code (and the DFT code for the ground state's spin–orbit coupling)", "known_error": "In our one test on a magnet of a 4d or 5d metal HSE06's gap was about 2 eV wider than the measured one, and in 44 magnetic insulators of 3d metals it missed by 0.7 eV on average."}, "notes": ["Spin–orbit coupling, which is left out, may change this gap.", "An atomic sphere holds only a third to three quarters of a 4d or 5d ion's spin.", "Coordinates of k are in the reciprocal axes of the conventional cell.", "The remaining notes are on the crystal's structure and ground state.", "The magnetic orders were compared without spin–orbit coupling, which is strong on Ir, and can change which is lowest.", "r²SCAN+rVV10 can choose the wrong magnetic order, or give one to a crystal that really has none."], "caution": "The crystal's structure or ground state is in some doubt; see the notes after the results.", "values": {"band_gap_eV": 2.26, "gap_type": "direct", "valence_top_at": "zone-boundary point k = (0.5, 0, 0)", "conduction_bottom_at": "zone-boundary point k = (0.5, 0, 0)", "least_direct_gap_eV": 2.26, "band_gap_with_spin_orbit_eV": null, "sizes_of_the_largest_moments_within_atomic_spheres_μB": {"Ir": 0.49, "F": 0.11}}, "structure": {"cell": {"a": 4.502, "b": 4.922, "c": 9.52, "beta": 114.36}, "sites": [["Ir", "2a", 0, 0, 0], ["H", "4e", 0.4406, 0.247, 0.9087], ["F", "4e", 0.0463, 0.6798, 0.3346], ["F", "4e", 0.2713, 0.2045, 0.4817], ["F", "4e", 0.4016, 0.6947, 0.6448]], "relaxed_in": "r²SCAN+rVV10", "starting_structure": "a calculated one from the Alexandria database"}, "ground_state": {"method": "r²SCAN+rVV10", "program": "The DFT code, and the DFT code for spin–orbit coupling, in r²SCAN's locally collinear form", "energy_above_hull_meV_per_atom": 30, "band_gap_eV": 0.68, "band_gap_with_spin_orbit_eV": 0.76, "magnetic_order": "antiferromagnetic", "kind_of_order_is_decided_in_this_method": false}, "notes_on_the_results": {"notes": ["The valence bands are as high at the zone-boundary point k = (0, 0.5, 0.5), to within 0.01 eV.", "The conduction bands are as low at the zone-boundary point k = (0.5, 0.5, −0.5), to within 0.01 eV.", "HSE06 with spin–orbit coupling isn't set up here for magnets. The change that the coupling makes in r²SCAN+rVV10 would leave a gap of 2.34 eV, but what it does to this partly filled shell there needn't hold in HSE06.", "The remaining notes are on the crystal's structure and ground state.", "The magnetic order is undecided, since the lowest states are too close to rank with confidence.", "The gap depends on the order: in r²SCAN+rVV10 and on the same k-points, another state, with a net moment of 1.0 μB per formula unit, has a gap that is 0.15 eV narrower.", "Spin–orbit coupling takes the ground state's largest spin moment from 0.47 to 0.24 μB.", "The two runs' gaps are 0.78 eV with the coupling and 0.70 eV without it, and the gap that is given adds that change to the ground state's own. With the coupling, single spins ended up to 68° from their starting order and axis, so its changes include that.", "With spin–orbit coupling, Ir's spin density can point many ways within each atom, and r²SCAN has no unique form for that. The run with it takes the locally collinear form, which follows the spin's direction at each point. The gap and Ir's spin can depend strongly on that choice, and on the code. The projected form, which is the DFT code's default and takes only the spin along one axis, tends to give narrower gaps, and the multicollinear form wider ones. None is known to be the most accurate."]}, "run_times": {"this_property": ["HSE06 single point with band energies (18 atoms, 36 k-points, bands at 7 k-points, spin-polarised): 2.0 min on 16 vCPUs (Intel Xeon)."]}}